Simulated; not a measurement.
{"formula": "BaAg2SiSe4", "space_group": "I-42m", "property": "Pockels effect", "method": {"name": "r²SCAN perturbation theory for χ⁽²⁾, the Raman tensors and the Born charges, and r²SCAN+rVV10 finite displacements for the vibrations at Γ, in a clamped cell at 0 K and at low optical frequency", "program": "The DFT code, with our own scripts for combining those by Veithen, Gonze and Ghosez's formula", "known_error": "In our tests on three crystals whose gaps in r²SCAN are under 1.5 eV, CdSe's r was 0.9 times the measured one, GaAs's 1.4 times, and CuCl's had the wrong sign."}, "notes": ["r is in Voigt's notation, with x, y and z along a, b and c. Symmetry gives the entries that aren't listed, and all change sign in the inverted crystal.", "Each largest value is over all polarisations of the light and directions of the field. The field's sense, which isn't given, is the one that makes r positive, and its parts' signs follow that.", "A field E changes the refractive index n by −n³rE/2.", "A direction in square brackets is a lattice vector's.", "The remaining notes are on the crystal's structure and ground state.", "r²SCAN+rVV10 puts Cu's and Ag's filled d levels too high, so such a compound's gap is typically 0.6 to 1.1 eV too narrow, and can close."], "structure": {"cell": {"a": 7.073, "c": 8.221}, "sites": [["Ag", "4d", 0, 0.5, 0.25], ["Ba", "2a", 0, 0, 0], ["Si", "2b", 0, 0, 0.5], ["Se", "8i", 0.1887, 0.1887, 0.3458]], "relaxed_in": "r²SCAN+rVV10", "starting_structure": "a calculated one from the Open Quantum Materials Database"}, "values": {"largest_r_pm_per_V": 2.31, "largest_n3r_pm_per_V": 38.9, "largest_n3r_over_the_permittivity_along_the_field_pm_per_V": 3.68, "of_the_largest_r": {"light_polarised": "along [111]", "field": "at θ = 63° from z and φ = 45° from x", "electrons_part_pm_per_V": 1.07, "ions_part_pm_per_V": 1.24, "clamped_permittivity_along_the_field": 10.8, "vibrations_that_give_most": [{"frequency_cm-1": 106, "part_pm_per_V": 0.44, "kinetic_energy": "47% on Se and 44% on Ba"}, {"frequency_cm-1": 180, "part_pm_per_V": 0.43, "kinetic_energy": "79% on Se and 17% on Ag"}]}, "of_the_largest_n3r_over_the_permittivity": {"light_polarised": "at θ = 61° from z and φ = 45° from x", "field": "at θ = 46° from z and φ = 45° from x", "refractive_index": 2.591, "r_pm_per_V": 2.2, "electrons_part_pm_per_V": 1.02, "ions_part_pm_per_V": 1.19, "clamped_permittivity_along_the_field": 10.4, "vibrations_that_give_most": [{"frequency_cm-1": 106, "part_pm_per_V": 0.3, "kinetic_energy": "47% on Se and 44% on Ba"}, {"frequency_cm-1": 180, "part_pm_per_V": 0.29, "kinetic_energy": "79% on Se and 17% on Ag"}]}, "r_pm_per_V": {"r41": 2.11, "r63": 1.74}, "electrons_parts_pm_per_V": {"r41": 0.97, "r63": 0.8}, "ions_parts_pm_per_V": {"r41": 1.13, "r63": 0.94}, "refractive_indices_for_light_polarised": {"across c": 2.653, "along c": 2.412}}, "ground_state": {"method": "r²SCAN+rVV10", "program": "dft", "energy_above_hull_meV_per_atom": 0, "magnetic_order": "none"}, "notes_on_the_results": {"notes": ["The electrons' response keeps r²SCAN's own gap, which is about 0.7 eV on its k-mesh, though a mesh can miss the band edges. The cell is clamped, as above its acoustic resonances, so the part that a piezoelectric strain adds is left out.", "The product n³r is largest for about the same light and field as r."]}, "run_times": {"this_property": ["r²SCAN DFPT Raman tensors and χ⁽²⁾ with their ground state (8 atoms, 4×4×4 k-mesh, 7×7×7 k-mesh for the density and further k-points of its own for the field's response): 3.0 min on 16 vCPUs (AMD EPYC).", "r²SCAN+rVV10 finite-difference Γ-point phonons with their ground state (8 atoms, 5×5×5 k-mesh): 43 s on 16 vCPUs (AMD EPYC).", "r²SCAN DFPT permittivity and Born charges with their ground state (8 atoms, 5×5×5 k-mesh, further k-points of its own for the field's response): 22 s on 16 vCPUs (AMD EPYC).", "Together these used 66 vCPU-minutes."]}}